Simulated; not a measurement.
{"formula": "Sr2Au3Ga4Ge", "space_group": "P-4m2", "property": "orbital make-up of the electronic states", "method": {"name": "r²SCAN, with Löwdin's projections of the states", "program": "our DFT code", "known_error": "In our tests on 61 crystals, our DFT code and VASP agreed within 0.05 eV on a centre and 1 point on a share nine times in ten, but another choice of orbitals often changes a share by 10 to 60% of itself, and typically moves a centre by 0.1 eV, or by 0.3 for an early metal's d and 0.7 for a metal's p."}, "notes": ["Our DFT code projects the states on free atoms' orbitals, made orthogonal by Löwdin's method, and our own script averages over energy, so counts and shares are approximate.", "A shell's centre is the mean energy of the middle 80% of its filled states, over all its element's atoms, and its marks are the means around their 10% and 90% points. Its count includes its share of the bonds, so a formally empty shell has one too.", "Energies are from the Fermi level, and states are counted down to −12 eV, or −17 for Ga 4s, Ga 4p, Ge 4s and Ge 4p. A shell may have gaps between its marks, so its centre is a mean and needn't be a level. Weight in a distant band can pull a mark far out, and the centre too.", "Densities of states are of both spins, and are converged to about 5%, except beside narrow peaks and in dips. Those at the Fermi level are averaged over about 0.1 eV, so beside a steep edge they take in its tail.", "The rest of the states lies in shells that aren't named, such as most elements' outer s, or in no orbital, as between the atoms. Most metals' empty p shells aren't projected on, so their neighbours' counts and shares take in part of that weight.", "The empty d shell of Sr is projected on for the shares, and not for the counts.", "The d shell of Sr is wide enough to take in part of the neighbours' states, so its weight at the Fermi level can be too high.", "These states are calculated without spin–orbit coupling, which would split Au 5d."], "values": {"filled_shells": {"Au 5d": {"electrons_per_atom": 9.6, "centre_eV": -5.13, "lower_mark_eV": -6.2, "upper_mark_eV": -3.9}, "Ga 4s": {"electrons_per_atom": 1.4, "centre_eV": -6.3, "lower_mark_eV": -9.5, "upper_mark_eV": -1.6}, "Ga 4p": {"electrons_per_atom": 2.4, "centre_eV": -3.12, "lower_mark_eV": -7.4, "upper_mark_eV": -0.4}, "Ge 4s": {"electrons_per_atom": 1.5, "centre_eV": -8.25, "lower_mark_eV": -10.7, "upper_mark_eV": -2.4}, "Ge 4p": {"electrons_per_atom": 2.9, "centre_eV": -3.47, "lower_mark_eV": -7.7, "upper_mark_eV": -0.8}}, "states_at_the_fermi_level_per_eV_per_atom": 0.41, "mean_states_per_eV_per_atom_in_ranges_from_the_fermi_level": {"−1.5 to 0 eV": 0.39, "−0.3 to 0 eV": 0.39, "0 to 0.3 eV": 0.38, "0 to 1.5 eV": 0.31}, "shares_at_the_fermi_level_percent": {"Ga 4p": 43, "Sr 4d": 22, "Ge 4p": 8, "Au 5d": 7, "Ga 4s": 7, "Ge 4s": 2, "the rest": 10}, "states_at_the_fermi_level_per_eV_per_atom_of_its_element": {"Sr 4d": 0.44, "Au 5d": 0.099, "Ga 4s": 0.074, "Ga 4p": 0.45, "Ge 4s": 0.097, "Ge 4p": 0.33}}, "structure": {"cell": {"a": 4.467, "c": 10.702}, "sites": [["Sr", "2g", 0, 0.5, 0.2499], ["Au", "1a", 0, 0, 0], ["Au", "2g", 0, 0.5, 0.6278], ["Ga", "1c", 0.5, 0.5, 0.5], ["Ga", "1d", 0, 0, 0.5], ["Ga", "2g", 0, 0.5, 0.8668], ["Ge", "1b", 0.5, 0.5, 0]], "relaxed_in": "r²SCAN", "starting_structure": "a calculated one from the Alexandria database"}, "ground_state": {"method": "r²SCAN", "program": "our DFT code", "energy_above_hull_meV_per_atom": 8, "magnetic_order": "none"}, "notes_on_the_results": {"notes": ["Within 1.5 eV of the Fermi level the density of states, per eV and atom and averaged over about 0.1 eV, is highest (0.48) at −0.60 eV. Within 1.5 eV of the Fermi level it is lowest (0.20) at +1.40 eV."]}, "run_times": {"this_property": ["Our DFT code, r²SCAN single point with density of states, 2 runs (10 atoms, 256 k-points, 1,350-point k-mesh for the density of states): 32 to 39 s each on 16 vCPUs (AMD EPYC).", "Of these, the runs added for the analysis of the shells (methods run: r²SCAN) used 10 vCPU-minutes.", "Of these, the runs added for the analysis of the Fermi level (methods run: r²SCAN) used 8.5 vCPU-minutes.", "A calculation may also rest on runs that weren't added for it."]}}